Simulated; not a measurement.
{"formula": "PaC", "space_group": "Fm-3m", "property": "optical response and colour of a metal", "method": {"name": "r²SCAN", "program": "dft", "known_error": "In our tests on 21 metals, its reflectance near 633 nm missed the measured one by 4 percentage points in the median, but by 19 to 28 in copper, TiN and AuAl₂, and in an earlier test by 38 in VN."}, "notes": ["The spectrum is that of independent particles, without local fields or spin–orbit coupling. The free electrons' damping isn't calculated, but taken as 0.1 eV. The transitions between bands are smeared by 0.1 eV, and their lifetimes, which would smooth peaks and dips, are left out.", "A reflectance is a flat surface's at normal incidence, and the colour is that of its mirror reflection in daylight. They and ε are means over polarisations. The film is free-standing and has that mean ε, and the sunlight is AM1.5G. The sphere is far smaller than the wavelength, and a value for a range is a mean over photon energy. The dip is the lowest clear local minimum from 390 to 750 nm, and its place is only rough.", "Correlation, which makes the electrons of a narrow f band heavier, is left out, so the real plasma energies are probably lower. r²SCAN misplaces the f levels of Pa, so the transitions from or to them are unreliable.", "The lowest plasmon is taken as the first energy at which ε₁ rises through zero with an ε₂ under 2, or under 5 if that zero is sharp. The strongest peak of energy loss can lie far higher.", "The remaining notes are on the crystal's structure and ground state.", "Few compounds of Pa have been made, so a missing competing phase is likelier than usual.", "DFT can miss strong correlation in the 5f bands of protactinium, so the real states at the Fermi level may be quite different."], "structure": {"cell": {"a": 5.086}, "sites": [["Pa", "4a", 0, 0, 0], ["C", "4b", 0.5, 0.5, 0.5]], "relaxed_in": "r²SCAN", "starting_structure": "a calculated one from the Materials Project"}, "values": {"unscreened_plasma_energy_of_free_electrons_eV": 5.61, "lowest_plasmon_eV": 5.39, "interband_onset_eV": 0.91, "reflectance_percent": {"450 nm": 36, "550 nm": 36, "633 nm": 36, "650 nm": 37}, "permittivity_at_633_nm": {"ε1": 3.5, "ε2": 9.6}, "dip_in_reflectance": {"wavelength_nm": 510, "reflectance_percent": 35}, "interband_ε2": {"0.5 eV": 0.17, "0.75 eV": 0.34, "1 eV": 2.8, "1.25 eV": 14, "1.5 eV": 17, "2 eV": 9.4, "3 eV": 9.5, "5 eV": 9.9}, "colour_CIELAB": {"L*": 67, "a*": 1, "b*": 0, "C*": 1}, "sunlight_absorbed_by_an_opaque_piece_percent": 51, "daylight_through_a_10_nm_film_percent": 41, "absorption_of_a_small_sphere_in_water_um2_per_um3": {"400 to 700 nm": 15, "700 to 1350 nm": 10}, "mean_interband_ε2_from_800_to_2500_nm": 7.0}, "ground_state": {"method": "r²SCAN", "program": "dft", "energy_above_hull_meV_per_atom": 0, "magnetic_order": "none"}, "notes_on_the_results": {"notes": ["The mean ε₁ first rises through zero at 1.09 eV, but with an ε₂ of 9.2 that is too damped to count as a plasmon. The lowest zero that is sharp, or has little loss, is the plasmon at 5.39 eV.", "Up to 8 eV, the mean ε₂ of the transitions between bands has local peaks of 18 at 1.4 eV, 14 at 4.6 eV and 8.5 at 6.0 eV. It first reaches 1 at 0.91 eV. A clear window, in which it stays under 1 just above the plasmon, is looked for only where the plasmon lies under 5 eV.", "Between 0.5 and 5 eV, a small sphere of it in water absorbs with its most prominent peak at 1.02 eV, where its cross-section for each volume is 16 μm² per μm³ and ε is −4.7 + 6.5i. By 5 eV that cross-section has risen further, to 54. The sphere's plasmon needs ε₁ near −3.5 and a small ε₂."]}, "run_times": {"this_property": ["r²SCAN single point with independent-particle optics (2 atoms, 12×12×12 k-mesh, 23 empty bands): 13 s on 4 vCPUs (AMD EPYC)."]}}